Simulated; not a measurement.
{"material": "A free film of polar orthorhombic (Pca2₁) HfO2 with (111) faces, 6 layers of cations thick, at its crystal's own lattice, with 1 × (OH⁻ added on the polarisation's positive face and H⁺ added on its negative one) in the cell, doped with 1 × (1 Al for Hf and 1 interstitial H) in the cell", "series": ["A free film of HfO2, 6 layers of cations thick, with 4 in each, at its crystal's own lattice, doped with 1 × (1 Al for Hf and 1 interstitial H) in the cell. What changes is the phase and its face.", "A free film of polar orthorhombic (Pca2₁) HfO2 with (111) faces, 6 layers of cations thick, at its crystal's own lattice, with 1 × (OH⁻ added on the polarisation's positive face and H⁺ added on its negative one) in the cell, doped with 1 × (a dopant's neutral group) in the cell. What changes is the dopant.", "A free film of a compound in the phase polar orthorhombic (Pca2₁) with (111) faces, 6 layers of cations thick, at its crystal's own lattice, with 1 × (OH⁻ added on the polarisation's positive face and H⁺ added on its negative one) in the cell, doped with 1 × (1 Al for the host's cation and 1 interstitial H) in the cell. What changes is the compound."], "method": "Plane-wave PAW DFT in VASP 6.6.1, with static nuclei and a 600 eV cutoff, on a neutral periodic film of Hf23AlO49H3 with 14 Å of vacuum and a dipole correction. It was cut from the crystal's r²SCAN+rVV10 structure (indexed on a cell of 5.225, 5.015 and 5.038 Å at 90.0°, 90.0° and 90.0°), with a face of 7.108 × 7.242 Å at 60.8°. Energies are on a 1×2 k-mesh that is shifted off Γ. Levels are on a 2×2 one with Γ, which can miss a band's edge, and so are HSE06's energies, as differences from r²SCAN+rVV10's. One-shot HSE06 is HSE06's energy and levels on r²SCAN+rVV10's orbitals, without self-consistency. There is no vibrational energy, substrate or electrode. The cell has 24 cation sites, 4 in each layer, so the dopants aren't dilute. At each depth the learned potential PET-MAD, with an electrostatic term of ours, searched their sites and surroundings, from the undoped film's r²SCAN+rVV10 structure. The dopants stay in the named layers of cations, or for an anion beside them, and anything that only balances their charge may lie about a layer further. The middle is only 2 layers under a face's, so it isn't the bulk. It is both central layers, which dopants may share, so the sign of the vacuum's step there can depend on which the search took. The faces' water and hydroxyls start as in the undoped film. Their protons may move, and their O may be replaced or taken, but they weren't otherwise searched again. A vacancy is the undoped film's site that ends empty, so one at an adsorbed water's or hydroxyl's place means that this has filled the vacancy in the lattice. r²SCAN+rVV10 relaxed the lowest few, with every atom free and steps from PET-MAD, and the other functionals' values are single points on the lowest that keeps the phase, or failing that the lowest. For the solution energy the undoped film takes up 1 cation of corundum and 0.5 H2O and gives off 1 cation of monoclinic HfO2, with molecules as free ones at 0 K. By our own mark, a doped film keeps its phase if the bonds of the half of its cations that lie furthest from the dopants are, as vectors, within 0.16 Å of the undoped film's on average.", "known_errors": ["r²SCAN+rVV10's segregation energies, against 4 estimated from annealed surfaces (Y in ZrO2 and Al2O3, Ca in MgO and Mg in Al2O3): 143% off on average (our mark is 50%), and 3 are too large in size; 4 of 4 have the right sign. This missed our marks. Their trends across dopants, and the solution energies, are unchecked.", "The crystals' ionisation energies in HSE06, one-shot or self-consistent, against 9 from photoemission on oxides and GaN: 7% off on average (our mark is 10%), and 3 are too large in size; the changes between them are 71% off (mark 50%), and 24 of 27 go the right way. This missed our marks.", "A search with twice the effort, from another seed, found a lower form, by over 0.05 eV a cell, in 3 of 35 of the dopants' depths that keep their phase. The largest gain was 1.05 eV a cell, or 70% of their mean solution energy.", "With hydrogen on the faces, the levels depend on which of several nearly tied arrangements is lowest. In 33 of our first 94 watered films with several forms, those within 0.1 eV of each other differed by over 0.5 eV in the vacuum's step, and by up to 1.9 eV, or 30% of an ionisation energy.", "In PBEsol, Quantum ESPRESSO's energies for each area differ from VASP's by 1.1% on average, in 82 of our bare films.", "On average over the 348 of our bare HfO2 films that had both, one-shot HSE06 differs from self-consistent HSE06 by 0.3% in the energy for each area, +0.05 eV (+0.6%) in the ionisation energy and +0.13 eV (+2.5%) in the gap.", "Another code, our DFT code, with its own PAW files, puts the polar, antipolar and tetragonal crystals' r²SCAN+rVV10 energies over the monoclinic's within 2.1 meV per cation of VASP's, and within 3.5%.", "A dopant's own empty level may be further off. One-shot gaps are wider than self-consistent ones by 10% in TiO2, 32% in CeO2, and within 5% of them in our other compounds that had both.", "A doped film often has several nearly tied forms, and which is lowest can change the vacuum's step by 1 eV, or as much as its whole size."], "doubts": ["Some of these results are doubtful; see the notes after them."], "thickness_at_the_crystal's_density_nm": 1.76, "the_polarisation's_positive_face": "bottom", "segregation_energy_eV_per_Al": {"about": "The film's energy with the dopants there, over that with them in its middle.", "in the top layer": {"r²SCAN+rVV10": -1.249, "r²SCAN": -1.22, "PBEsol": -1.25, "LDA": -1.407, "one-shot HSE06": -1.29, "methods_agree_on_the_sign": "yes"}, "in the bottom layer": {"r²SCAN+rVV10": -1.446, "r²SCAN": -1.425, "PBEsol": -1.379, "LDA": -1.411, "one-shot HSE06": -1.502, "methods_agree_on_the_sign": "yes"}}, "about_the_edges": "Against the vacuum beside each face. The film's own edges are its last filled and first empty levels, wherever in the film they lie.", "the_undoped_film's_own_edges_eV": {"r²SCAN+rVV10": {"top": {"ionisation_energy": 5.96, "electron_affinity": 1.56}, "bottom": {"ionisation_energy": 6.52, "electron_affinity": 2.12}, "gap": 4.4}, "one-shot HSE06": {"top": {"ionisation_energy": 6.73, "electron_affinity": 1.07}, "bottom": {"ionisation_energy": 7.29, "electron_affinity": 1.63}, "gap": 5.66}}, "about_the_sites": "Coordinations are Hoppe's effective ones, with their weighted bond lengths, and charges are Bader's.", "with_the_dopants": {"in the top layer": {"search": "PET-MAD relaxed 995 starts, of which 0 left the phase, and r²SCAN+rVV10 relaxed 5. Of PET-MAD's starts, 3 came from the forms that like dopants or hosts take. The others ended +0.06, +0.18, +0.23 and +0.23 eV from this one.", "r²SCAN+rVV10_change_in_the_bonds_far_from_them_A": 0.0, "that_change_in_each_layer_from_the_top_A": [0.76, 0.13, 0.02, 0.0, 0.0, 0.0], "solution_energy_eV_per_Al": {"r²SCAN+rVV10": -0.213, "r²SCAN": -0.185, "PBEsol": -0.308, "LDA": -0.564, "one-shot HSE06": -0.182, "methods_agree_on_the_sign": "yes"}, "change_from_the_undoped_film_in_the_top's_vacuum_over_the_bottom's_eV": {"r²SCAN+rVV10": 0.76, "r²SCAN": 0.76, "PBEsol": 0.74, "LDA": 0.74}, "the_film's_own_edges_eV": {"r²SCAN+rVV10": {"top": {"ionisation_energy": 6.71, "electron_affinity": 2.4}, "bottom": {"ionisation_energy": 6.51, "electron_affinity": 2.2}, "gap": 4.31}, "one-shot HSE06": {"top": {"ionisation_energy": 7.48, "electron_affinity": 1.91}, "bottom": {"ionisation_energy": 7.28, "electron_affinity": 1.71}, "gap": 5.57}}, "r²SCAN+rVV10_sites": [{"what": "Al", "depth_under_the_top_layer_A": 0.28, "coordination": 4.9, "bond_A": 1.839, "bader_charge_e": 2.5}, {"what": "H", "depth_under_the_top_layer_A": -1.16, "distances_to_those_before_A": [2.5]}]}, "in the middle": {"search": "PET-MAD relaxed 663 starts, of which 0 left the phase, and r²SCAN+rVV10 relaxed 5. Of PET-MAD's starts, 1 came from the forms that like dopants or hosts take. The others ended +0.10, +0.10, +0.10 and +0.15 eV from this one.", "r²SCAN+rVV10_change_in_the_bonds_far_from_them_A": 0.02, "that_change_in_each_layer_from_the_top_A": [0.01, 0.06, 0.23, 0.11, 0.03, 0.02], "solution_energy_eV_per_Al": {"r²SCAN+rVV10": 1.036, "r²SCAN": 1.035, "PBEsol": 0.943, "LDA": 0.843, "one-shot HSE06": 1.108, "methods_agree_on_the_sign": "yes"}, "change_from_the_undoped_film_in_the_top's_vacuum_over_the_bottom's_eV": {"r²SCAN+rVV10": 0.23, "r²SCAN": 0.23, "PBEsol": 0.21, "LDA": 0.2}, "the_film's_own_edges_eV": {"r²SCAN+rVV10": {"top": {"ionisation_energy": 6.22, "electron_affinity": 1.78}, "bottom": {"ionisation_energy": 6.54, "electron_affinity": 2.11}, "gap": 4.43}, "one-shot HSE06": {"top": {"ionisation_energy": 6.99, "electron_affinity": 1.31}, "bottom": {"ionisation_energy": 7.31, "electron_affinity": 1.63}, "gap": 5.68}}, "r²SCAN+rVV10_sites": [{"what": "Al", "depth_under_the_top_layer_A": 5.38, "coordination": 5.8, "bond_A": 1.942, "bader_charge_e": 2.52}, {"what": "H", "depth_under_the_top_layer_A": 7.32, "distances_to_those_before_A": [2.16]}]}, "in the bottom layer": {"search": "PET-MAD relaxed 908 starts, of which 0 left the phase, and r²SCAN+rVV10 relaxed 3. Of PET-MAD's starts, 2 came from the forms that like dopants or hosts take. The others ended +0.07 and +0.13 eV from this one.", "r²SCAN+rVV10_change_in_the_bonds_far_from_them_A": 0.0, "that_change_in_each_layer_from_the_top_A": [0.0, 0.0, 0.01, 0.02, 0.08, 0.38], "solution_energy_eV_per_Al": {"r²SCAN+rVV10": -0.41, "r²SCAN": -0.391, "PBEsol": -0.437, "LDA": -0.568, "one-shot HSE06": -0.394, "methods_agree_on_the_sign": "yes"}, "change_from_the_undoped_film_in_the_top's_vacuum_over_the_bottom's_eV": {"r²SCAN+rVV10": -0.15, "r²SCAN": -0.15, "PBEsol": -0.09, "LDA": -0.07}, "the_film's_own_edges_eV": {"r²SCAN+rVV10": {"top": {"ionisation_energy": 6.18, "electron_affinity": 1.57}, "bottom": {"ionisation_energy": 6.88, "electron_affinity": 2.27}, "gap": 4.62}, "one-shot HSE06": {"top": {"ionisation_energy": 6.95, "electron_affinity": 1.07}, "bottom": {"ionisation_energy": 7.66, "electron_affinity": 1.77}, "gap": 5.88}}, "r²SCAN+rVV10_sites": [{"what": "Al", "depth_under_the_top_layer_A": 14.46, "coordination": 4.8, "bond_A": 1.894, "bader_charge_e": 2.5}, {"what": "H", "depth_under_the_top_layer_A": 17.11, "distances_to_those_before_A": [4.42]}]}}, "r²SCAN+rVV10_structure_with_the_dopants_in_the_bottom_layer": {"cell_A": [[7.108, 0.0, 0.0], [3.538, 6.319, 0.0], [0.0, 0.0, 33.2]], "fractional_positions": {"H": "0.6271 0.6235 0.7888; 0.2540 0.9147 0.2441; 0.5469 0.8269 0.2112", "O": "0.5797 0.5768 0.7658; 0.0704 0.2836 0.7550; 0.6441 0.1777 0.7481; 0.1259 0.6536 0.7466; 0.4770 0.9564 0.7344; 0.0038 0.0038 0.7099; 0.4661 0.4990 0.7000; 0.8402 0.5884 0.6987; 0.2643 0.2677 0.6754; 0.7318 0.9676 0.6658; 0.3235 0.8607 0.6627; 0.8070 0.3112 0.6587; 0.1367 0.6556 0.6438; 0.6642 0.6811 0.6215; 0.1289 0.1776 0.6120; 0.5095 0.2688 0.6097; 0.9182 0.9520 0.5861; 0.3858 0.6590 0.5785; 0.9844 0.5436 0.5748; 0.4672 0.9965 0.5698; 0.7961 0.3391 0.5553; 0.3252 0.3643 0.5330; 0.7877 0.8577 0.5232; 0.1668 0.9548 0.5213; 0.5765 0.6341 0.4979; 0.0428 0.3468 0.4899; 0.6453 0.2262 0.4861; 0.1277 0.6799 0.4814; 0.4555 0.0228 0.4670; 0.9865 0.0492 0.4452; 0.4471 0.5403 0.4340; 0.8232 0.6414 0.4322; 0.2349 0.3168 0.4094; 0.7032 0.0305 0.4024; 0.3108 0.9072 0.3976; 0.7861 0.3658 0.3926; 0.1116 0.7106 0.3801; 0.6490 0.7216 0.3533; 0.1080 0.2273 0.3461; 0.4786 0.3219 0.3429; 0.8810 0.0189 0.3253; 0.3370 0.7084 0.3113; 0.9930 0.5882 0.3074; 0.4484 0.0348 0.3066; 0.7765 0.3941 0.2808; 0.7907 0.9046 0.2620; 0.1145 0.0041 0.2589; 0.3296 0.3344 0.2567; 0.5016 0.7712 0.2332", "Hf": "0.3146 0.3142 0.7325; 0.3196 0.7882 0.7253; 0.8066 0.3343 0.7250; 0.8052 0.8649 0.7236; 0.9988 0.9928 0.6423; 0.9829 0.4817 0.6410; 0.4780 0.5319 0.6372; 0.4636 0.0238 0.6333; 0.6591 0.6726 0.5545; 0.6465 0.1621 0.5509; 0.1347 0.2198 0.5483; 0.1248 0.7063 0.5455; 0.3187 0.3571 0.4656; 0.3087 0.8427 0.4627; 0.7964 0.9015 0.4604; 0.7816 0.3931 0.4565; 0.9800 0.0456 0.3796; 0.9676 0.5310 0.3738; 0.4489 0.0704 0.3692; 0.4462 0.5899 0.3688; 0.6533 0.7258 0.2867; 0.6149 0.2119 0.2853; 0.1283 0.2612 0.2851", "Al": "0.0574 0.8121 0.2911"}}, "notes_on_the_results": {"doubts": ["With the host's own atoms put back, the film with the dopants in the top layer relaxes in PET-MAD to 0.49 eV over the undoped film, so its values probably include a lasting rearrangement of the host or its protons."]}, "run_times": ["a crystal's r²SCAN+rVV10 relaxation in VASP, with steps from PET-MAD, 2 runs (10 to 12 atoms): 385 to 430 s each on 8 vCPUs (AMD EPYC).", "a search of the faces with the learned potential PET-MAD, 4 runs (72 to 75 atoms): 297 to 777 s each on 16 vCPUs (AMD EPYC, Intel Xeon).", "a film's r²SCAN+rVV10 relaxation in VASP, with steps from PET-MAD, 16 runs (75 to 76 atoms): 658 to 2,111 s each on 16 vCPUs (AMD EPYC, Intel Xeon).", "a search of the dopants' sites with the learned potential PET-MAD, 16 runs (76 atoms): 177 to 1,072 s each on 32 vCPUs (AMD EPYC, Intel Xeon).", "a search of the dopants' sites with the learned potential PET-MAD, 3 runs (76 atoms): 23 to 95 s each on 8 vCPUs (Intel Xeon).", "a film's single points in VASP, in r²SCAN+rVV10, r²SCAN, PBEsol and the LDA, with Bader's charges by critic2, 4 runs (75 to 76 atoms): 1,447 to 2,563 s each on 16 vCPUs (AMD EPYC, Intel Xeon).", "a film's one-shot HSE06 single point in VASP, after one in r²SCAN+rVV10, 4 runs (75 to 76 atoms): 1,016 to 2,944 s each on 32 vCPUs (AMD EPYC, Intel Xeon).", "a crystal's single points in VASP, in r²SCAN+rVV10, r²SCAN, PBEsol and the LDA, with Bader's charges by critic2, 2 runs (10 to 12 atoms): 207 to 283 s each on 8 vCPUs (AMD EPYC).", "a crystal's one-shot HSE06 single point in VASP, after one in r²SCAN+rVV10, 3 runs (10 to 12 atoms): 135 to 188 s each on 8 vCPUs (AMD EPYC).", "a crystal's r²SCAN+rVV10 relaxation in VASP, with steps from PET-MAD (12 atoms): 473 s on 16 vCPUs (AMD EPYC).", "a crystal's single points in VASP, in r²SCAN+rVV10, r²SCAN, PBEsol and the LDA, with Bader's charges by critic2 (12 atoms): 176 s on 16 vCPUs (AMD EPYC).", "a molecule's r²SCAN+rVV10 relaxation in VASP, and its single points in the other functionals (3 atoms): 457 s on 16 vCPUs (AMD EPYC)."]}